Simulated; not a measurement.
{"formula": "Zn5Te4S", "space_group": "Imm2", "property": "surface energy and band edges", "of": {"face": "(0 1 0)", "terminations": ["Te, with Zn at 0.12 Å and Zn at 2.19 Å beneath it as cut", "Te, with Zn at 0.14 Å and ZnS at 2.00 Å beneath it as cut"]}, "method": {"name": "r²SCAN+rVV10 on a slab, with HSE06 for the band edges that are marked so", "program": "dft", "known_error": "In our tests on ten faces, ionisation energies were on average 0.4 eV off in HSE06 and 0.8 in r²SCAN, and up to 1.1 and 1.7 too low (MgO), and seven faces' affinities 0.3 and 0.4 eV off on average, and up to 0.9 and 1.2; the surface energy is untested."}, "notes": ["The cut breaks 8.1 Zn–Te (2.63 to 2.65 Å) bonds per nm², for the two new faces together.", "The slab's two sides differ, so its energy and stress are their means, and any pair of numbers is in the order of the terminations.", "The slab is bare and stoichiometric. A learned potential (PET-OMat) chose its cut and starting positions, from which r²SCAN+rVV10 relaxed it, with its middle held. A reconstruction may have been missed.", "The remaining notes are on the crystal's structure and ground state.", "The gap in r²SCAN+rVV10 is typically 20 to 30% too narrow, by our tests.", "With spin–orbit coupling a gap in r²SCAN+rVV10 is usually too narrow, so it needn't be nearer the real one than the gap without."], "structure": {"cell": {"a": 4.204, "b": 21.059, "c": 5.909}, "sites": [["Zn", "2a", 0, 0, 0], ["Zn", "4d", 0, 0.2007, 0.0522], ["Zn", "4d", 0, 0.4113, 0.0535], ["Te", "4d", 0, 0.0953, 0.2894], ["Te", "4d", 0, 0.3048, 0.2916], ["S", "2b", 0, 0.5, 0.2928]], "relaxed_in": "r²SCAN+rVV10", "starting_structure": "a calculated one, made by putting other elements into a structure from the Materials Project or the Crystallography Open Database and relaxing it with the learned potential PET-OMat", "slab": {"atoms": 20, "thickness_A": 21.1, "surface_cell": {"a": 4.2, "b": 5.91, "gamma": 90.0}}}, "values": {"mean_surface_energy_J_per_m2": 0.43, "ionisation_energy_eV": [5.25, 5.32], "electron_affinity_eV": [3.78, 3.85], "ionisation_energy_hse06_eV": [5.5, 5.57], "electron_affinity_hse06_eV": [3.54, 3.6], "mean_tensile_surface_stress_averaged_over_directions_N_per_m": 0.5, "outer_atoms_move_out_from_slab_middle_A": [{"Te": 0.19}, {"Te": 0.2}]}, "ground_state": {"method": "r²SCAN+rVV10", "program": "dft", "energy_above_hull_meV_per_atom": 30, "magnetic_order": "none"}, "notes_on_the_results": {"notes": ["The values leave out spin–orbit coupling, which takes the crystal's gap from 1.47 to 1.31 eV, and can move both band edges.", "Another cut of this face gives 0.49 J/m²."]}, "run_times": {"this_property": ["The learned potential PET-OMat, first guess at the structure, which DFT may not use (10 atoms): 9 s on 4 vCPUs (Intel Xeon).", "The learned potential PET-OMat, screening and relaxations of candidate slabs, 3 runs (at most 128 atoms): from 31 s (1 face) to 4.4 min (14 faces) on 16 vCPUs (AMD EPYC), summing to 6.5 min.", "r²SCAN+rVV10 single point, 7 runs (cell with vacuum): from 16 s (20 atoms, 20 k-points) to 62 s (80 atoms, 4 k-points) on 16 vCPUs (Intel Xeon), summing to 4.0 min.", "r²SCAN+rVV10 single point, 10 runs: from 11 s (10 atoms, 48 k-points) to 65 s (50 atoms, 4 k-points, cell with vacuum) on 4 vCPUs, summing to 5.0 min.", "r²SCAN+rVV10 relaxation in a fixed cell, 2 runs (10 atoms, 12 k-points, cell with vacuum, 4 steps): 20 to 29 s each on 4 vCPUs (Intel Xeon).", "r²SCAN+rVV10 relaxation in a fixed cell, 6 runs (cell with vacuum): from 17 s (20 atoms, 12 k-points, 4 steps) to 1.8 min (80 atoms, 4 k-points, 4 steps) on 16 vCPUs, summing to 5.5 min.", "r²SCAN+rVV10 single point with band energies, 4 runs (cell with vacuum): from 27 s (20 atoms, 20 k-points, bands at 33 k-points) to 7.8 min (80 atoms, 4 k-points, bands at 14 k-points) on 16 vCPUs (Intel Xeon), summing to 12 min.", "r²SCAN+rVV10 single point with band energies, 2 runs (10 atoms, bands at 1 k-point): 12 s (25 k-points) and 18 s (64 k-points) on 4 vCPUs (Intel Xeon).", "HSE06 single point with band energies (10 atoms, 64 k-points, bands at 1 k-point): 25 s on 16 vCPUs (AMD EPYC).", "HSE06 single point, 4 runs (cell with vacuum): from 13 s (10 atoms, 9 k-points) to 6.0 min (50 atoms, 3 k-points) on 16 vCPUs (Intel Xeon), summing to 9.4 min.", "Together these used 10 vCPU-hours.", "These runs were for 4 cuts of its faces together."]}}